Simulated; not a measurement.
{"formula": "Ni2Sn3", "space_group": "P6_3/mmc", "property": "electric field gradients and quadrupole couplings", "method": {"name": "r²SCAN", "program": "our DFT code", "known_error": "In our tests on 74 crystals, 83 quadrupole couplings of various elements lay typically 10% from the measured ones, and within 25% four times in five, though small ones can be far off."}, "notes": ["The gradients are for atoms at rest. Vzz is the tensor's principal value of largest size. A coupling is the size of eQVzz/h, for the isotope's tabulated quadrupole moment Q (Stone, IAEA, INDC(NDS)-0833, 2021). A site's number counts its element's sites in the structure's order.", "Spin–orbit coupling is left out, which can move the gradients at and beside Sn. In our tests it moved some heavy elements' by next to nothing, and Bi's in Bi₂Se₃ by over half.", "The gradient at Ni is less sure than the known error says. In our repeats of gradients over 0.3 × 10²¹ V/m² that passed our other checks, our DFT code's and VASP's sizes differed by over a quarter at 17 of 48 sites of Ni and 12 of 44 of Ir, against 4% of all others.", "The remaining notes are on the crystal's structure and ground state.", "r²SCAN puts grey tin, the reference for Sn, about 0.1 eV per atom too far below white tin, the metal (against the real difference in Mehl et al., arXiv:2010.07168). So a metal's formation energy can be about 0.1 eV too high for each Sn atom, as our fit to measured intermetallics also finds, with a wide scatter. That changes its energy above the hull only where elemental Sn is a competing phase."], "caution": "Some of these results are doubtful; see the notes after them.", "values": {"sites": {"Ni": {"Vzz_1e21_V_per_m2": -1.9, "asymmetry": 0.0, "Vzz_axis": "along c (along its bonds to Ni and Sn)", "isotope": "61Ni", "quadrupole_coupling_size_MHz": 7.45, "highest_NQR_line_MHz": 3.72}, "Sn1": {"Vzz_1e21_V_per_m2": 12.9, "asymmetry": 0.0}, "Sn2": {"Vzz_1e21_V_per_m2": 3.04, "asymmetry": 0.0}}}, "structure": {"cell": {"a": 4.169, "c": 12.401}, "sites": [["Ni", "4f", "1/3", "2/3", 0.1485], ["Sn", "2b", 0, 0, 0.25], ["Sn", "4f", "1/3", "2/3", 0.5722]], "relaxed_in": "r²SCAN", "starting_structure": "a calculated one from the Alexandria database"}, "ground_state": {"method": "r²SCAN", "program": "our DFT code", "energy_above_hull_meV_per_atom": 8, "magnetic_order": "none"}, "notes_on_the_results": {"notes": ["By Löwdin's projections, Ni's d orbitals hold 8.94 electrons, and dxy + dx²−y² − (dxz + dyz)/2 − dz² is +0.01, with z along the axis of Vzz. These counts move charge from anions to cations, so they compare only between sites with like neighbours, and to about 0.03 electron. A positive imbalance makes Vzz more positive, but uneven p orbitals, which aren't counted, often outweigh it.", "At Sn1 and Sn2, a coarser mesh of k-points may change the gradient by up to a quarter, or by 0.04 × 10²¹ V/m² where it is small."]}, "run_times": {"this_property": ["Our DFT code, r²SCAN single point with electric field gradients (10 atoms, 2,800 k-points): 12 s on 16 vCPUs (AMD EPYC).", "Our DFT code, r²SCAN single point with electric field gradients (10 atoms, 1,125 k-points): 22 s on 4 vCPUs (AMD EPYC).", "Our DFT code, r²SCAN single point (10 atoms, 576 k-points): 24 s on 4 vCPUs (AMD EPYC).", "Together these used 6.3 vCPU-minutes."]}}